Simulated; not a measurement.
{"formula": "Ba2CuF6", "space_group": "Cmce", "property": "refractive index and optical absorption", "method": {"name": "r²SCAN by independent particles, moved to HSE06's gap, without excitons, local fields, phonons or spin–orbit coupling", "program": "dft", "known_error": "We have no test on magnets, and in our tests on 54 other crystals with direct gaps over 1.2 eV, it missed the refractive index measured below the gap by 3% on average."}, "notes": ["The onsets share the error of HSE06's gap. In our tests on 44 magnetic insulators of 3d metals, HSE06 missed the measured gap, mostly an edge of absorption, by 0.7 eV on average, and was usually too wide.", "Coordinates of k are in the reciprocal axes of the conventional cell.", "The remaining notes are on the crystal's structure and ground state.", "r²SCAN can choose the wrong magnetic order, or give one to a crystal that really has none."], "caution": "Some of these results are doubtful; see the notes after them.", "values": {"refractive_index_at_long_wavelengths": 1.56, "electronic_permittivity": 2.43, "refractive_index_at_589_nm": 1.57, "refractive_index_at_589_nm_by_polarisation": {"along a": 1.55, "along b": 1.59, "along c": 1.58}, "birefringence_at_long_wavelengths": 0.026, "birefringence_at_589_nm": 0.034, "abbe_number": 54, "onset_of_direct_absorption_at_1_per_μm_eV": 4.76, "onset_above_band_gap_eV": 0.0, "onset_of_direct_absorption_at_10_per_μm_eV": 4.76, "direct_absorption_at_589_nm_per_μm": 0, "efficiency_of_an_ideal_solar_cell_0.5_μm_thick_by_direct_absorption_percent": 0.0}, "structure": {"cell": {"a": 15.785, "b": 5.831, "c": 5.924}, "sites": [["Ba", "8d", 0.35, 0, 0], ["Cu", "4a", 0, 0, 0], ["F", "8d", 0.1188, 0, 0], ["F", "8e", 0.25, 0.248, 0.25], ["F", "8f", 0, 0.2843, 0.1687]], "relaxed_in": "r²SCAN", "starting_structure": "a measured one from the Crystallography Open Database"}, "ground_state": {"method": "r²SCAN", "program": "dft", "energy_above_hull_meV_per_atom": 0, "magnetic_order": "ferromagnetic", "kind_of_order_is_decided_in_this_method": false}, "notes_on_the_results": {"notes": ["Every transition is moved up by 3.09 eV, which makes the least direct gap 4.76 eV, as in HSE06. That is also its band gap.", "The transition across r²SCAN's least direct gap, at a point near k = (1, 0, 0.2), is weak: its Kane energy 2|p|²/m is 0.11 eV, as a mean over polarisations (0.00 along a, 0.00 along b and 0.33 along c). No transition at that point up to 3.0 eV higher has a mean Kane energy of 1 eV. But absorption is strong just above that gap, so the transition across the least direct gap doesn't describe the edge.", "Some polarisation reaches 1 per μm at 4.76 eV, and each has done so by 7.06 eV. But they don't all reach it at once until 7.60 eV. By axis, it is first reached at 7.05 eV along a, 4.76 eV along b and 4.76 eV along c.", "Up to 12 eV, the mean ε₂, smoothed, has peaks of 1.4 at 4.9 eV, 0.52 at 7.8 eV and 0.77 at 9.5 eV.", "The shift exceeds the gap that it corrects, so the strength of the absorption near the edge is uncertain. Where that absorption is strong, the index is uncertain too, even at long wavelengths. In a magnet one shift for all transitions is crude, and those within an ion's own shell, which colour many such crystals, are missing.", "The remaining notes are on the crystal's structure and ground state.", "The crystal's relaxation moved far from the starting structure.", "The magnetic order is undecided, since the lowest states are too close to rank with confidence.", "Without a U, the gap in r²SCAN of a compound with moments on an open d shell can be several times too narrow."]}, "run_times": {"this_property": ["HSE06 single point with band energies (18 atoms, 36 k-points, bands at 2 k-points, spin-polarised): 2.6 min on 16 vCPUs (AMD EPYC).", "r²SCAN single point with independent-particle optics, 2 runs (18 atoms, 160 k-points, spin-polarised): 45 s (1 k-point for the optics, 47 empty bands) and 14 min (78 empty bands) on 16 vCPUs.", "Together these used 4.6 vCPU-hours."]}}